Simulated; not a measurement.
{"formula": "EuNiF5", "space_group": "C2/c", "property": "Mössbauer parameters", "of": {"nucleus": "151Eu"}, "method": {"name": "r²SCAN", "program": "dft", "known_error": "In our tests its isomer shifts missed 26 measured ones by 1.3 mm/s on average, of a range of 14."}, "notes": ["The parameters are for atoms at rest. Velocities are for the γ ray of 21.54 keV. They are calculated without the U, on the structure and in the magnetic order that r²SCAN+U gave. The coupling is eQVzz, for the ground level's tabulated quadrupole moment Q of +903 mb (Stone, IAEA, INDC(NDS)-0833, 2021).", "The isomer shift is against EuF₃, from the density at the nucleus by a straight line that is fitted to the measured shifts of 26 sites. It spreads the shifts of Eu(II) about half as widely again as they are measured. For Eu(III) it has held only in oxides and a fluoride. Beside Cl and Br, r²SCAN left that ion partly divalent, and its shift 4 mm/s too low. We haven't compared this nucleus's calculated couplings with measured ones.", "Spin–orbit coupling is left out, which can move the gradients at and beside Eu. In our tests it moved some heavy elements' by next to nothing, and Bi's in Bi₂Se₃ by over half.", "The gradients are those of the magnetic state, whose order, uneven filling of the orbitals or slight distortion can give a site a gradient or an asymmetry that the structure's symmetry forbids.", "The remaining notes are on the crystal's structure and ground state.", "r²SCAN puts Eu's filled 4f levels too high, which narrows the gap of a compound of divalent Eu or closes it, and its volume can be 5% too small. It also binds trivalent Eu too weakly, by about 0.6 eV for each Eu atom beyond its usual error, in our test against measurement.", "Beside the open 4f shell of trivalent Ce, Eu or Yb, the gap in r²SCAN+U usually opens at the 4f levels, and was 4 to 8 times too narrow in our tests on five oxides.", "r²SCAN+U can choose the wrong magnetic order, or give one to a crystal that really has none."], "caution": "The crystal's structure or ground state is in some doubt; see the notes after the results.", "values": {"sites": {"Eu": {"isomer_shift_mm_per_s": 0.4, "quadrupole_coupling_mm_per_s": null}}}, "structure": {"cell": {"a": 9.057, "b": 6.558, "c": 7.679, "beta": 114.91}, "sites": [["Eu", "4e", 0, 0.445, 0.25], ["Ni", "4a", 0, 0, 0], ["F", "4e", 0, 0.0884, 0.25], ["F", "8f", 0.0158, 0.3049, 0.9703], ["F", "8f", 0.2366, 0.0325, 0.6228]], "relaxed_in": "r²SCAN+U (U = 2.4 eV on Ni)", "starting_structure": "a guess, made by putting other elements into another crystal's structure, and relaxing or resizing it with learned potentials"}, "ground_state": {"method": "r²SCAN+U", "program": "dft", "energy_above_hull_meV_per_atom": 68, "magnetic_order": "antiferromagnetic"}, "notes_on_the_results": {"notes": ["At Eu the calculation gives a quadrupole coupling eQVzz of +3.33 mm/s, from Vzz = +2.65 at 16° to its shortest bond (to F) and η = 0.53, with Vzz in 10²¹ V/m².", "No quadrupole coupling is given as a value, since the f shell isn't half full, and this calculation can't be relied on for which of its orbitals are filled.", "No hyperfine field is given, since in our tests at Eu and Gd its contact part was 3 to 8 times the whole measured field.", "The remaining notes are on the crystal's structure and ground state.", "Its Eu has a moment of about 6 μB, which marks it as trivalent, or nearly so. The real trivalent ion has no moment in its ground state, since its orbital moment, which is left out here, cancels its spin. r²SCAN+U also puts its one empty majority-spin 4f level at or just above the Fermi level, which closes any real gap or makes it far too narrow.", "In its magnetic order, a distortion strains the crystal by up to 0.6% and shifts atoms by up to 0.08 Å, which is averaged out in the structure that is given."]}, "run_times": {"this_property": ["r²SCAN single point, 2 runs (28 atoms, spin-polarised): 21 s (24 k-points) and 23 s (105 k-points) on 16 vCPUs.", "r²SCAN single point with electric field gradients (28 atoms, 105 k-points, spin-polarised): 7.3 min on 16 vCPUs (Intel Xeon).", "Together these used 2.1 vCPU-hours."]}}